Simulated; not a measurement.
{"step": "H2O* + F* → HF* + OH*", "face": "Ir(211)", "about": "Part of a network of reactions for the thermal atomic layer deposition of Ir on itself. The slab was cut from the crystal at rev-vdW-DF2's lattice (a = 3.859 Å), and is 8.5 Å thick, with its lowest 50% of atoms held. It has (111) terraces three atoms wide, between (100) steps. In rev-vdW-DF2's tests of this slab with Cl, CO and an adatom, a finer k-mesh than the energies' moved an energy of adsorption by up to 0.008 eV (0.4%), a wider cell (where the site was the same) by 0.009 eV (0.5%), and more held layers by 0.02 eV (1.2%), where the percentages are of those energies' mean size.", "method": "Plane-wave PAW DFT in our DFT code. rev-vdW-DF2 made the structures and vibrations, from starts that learned potentials proposed, and r²SCAN+rVV10, optB88-vdW and RPBE are single points on those structures. optB88-vdW is close kin to rev-vdW-DF2, so their agreement shows little, and RPBE has no dispersion, so it binds large fragments too weakly. A star marks what is adsorbed. Each fragment is alone in its cell on a clean face, where a film that grows is crowded and rough. Energies are electronic, with no zero-point energy unless they say so. The slab is Ir72, with its lowest 36 atoms held, in a cell of 1.09 nm² by 25 Å, with a dipole correction. Its k-mesh is 2×2 shifted for structures and 3×3 shifted for energies, which are extrapolated from a Gaussian smearing of 0.2 eV. Each energy had a search for lower electronic states. rev-vdW-DF2's also tested for a magnet, and the other methods have spin only where it found one. Wavenumbers are with the slab held still, so by the reduced mass the stretch of a bond to one of its atoms is too low, by up to about half where that atom is much the lighter. Reactants and products are each at their lowest found, and apart, from runs that aren't among those timed here. Atoms count as bonded within 1.22 times the sum of their covalent radii plus 0.1 Å, and hollows of different stacking aren't told apart.", "search": "The learned potential PET-MAD began 18 scans and 40 guesses with the bonds half made, and refined the lowest, which it also tried at 24 other places. Another learned potential climbed from 32 copies of the lowest tops. DFT tried 4 of the lowest paths, and a lower one may exist. Moves between sites and conformers are taken to be faster than the step. One calculator jumped between all these structures, which is the likely cause of any warning on its trajectory's energy.", "known_errors": ["Against 15 barriers of small molecules on Ru, Rh, Ir and NiAl, derived from measurements (three are those of functionals that match molecular beams, one of them RPBE), the mean absolute error was 0.41 eV (46% of the mean size) in rev-vdW-DF2, 0.50 (55%) in r²SCAN+rVV10, 0.35 (39%) in optB88-vdW and 0.16 (18%) in RPBE. On average rev-vdW-DF2 put the 7 from the gas 0.56 eV (77%) too low, the 5 splittings on the surface 0.29 eV (31%) too low and the 3 recombinations 0.28 eV (22%) too high. In rev-vdW-DF2, 29 differences between them of over 0.2 eV (0.87 on average) were 58% off, and 86% had the right sign. So rev-vdW-DF2 missed our pass mark (0.2 eV and 25%, with differences under 50% off and 85% right in sign). RPBE met it. Trends between faces are barely tested. No measured case had a halogen, a precursor or a large ligand, or was on Mo or a silicide.", "A random 162 steps were searched again on PET-MAD alone, about three times as hard and from another seed. In rev-vdW-DF2 its top was over 0.1 eV lower (about 14% of a typical barrier) in 24, and that much higher in 11. Only 10 of the lower ones were converged saddles that lead to the products, and those were at most 0.5 eV lower.", "As a test of the program alone, VASP made r²SCAN+rVV10 single points on the same structures for 1099 steps of smaller fragments without spin. Its barriers differed from our DFT code's by a mean 0.004 eV (0.6% of their mean size), and by at most 0.03."], "outcome": "The top is a saddle that was converged on DFT's forces, with a negative curvature along its mode. DFT relaxations from its two sides gave the structures before and after it. Those could stop at 0.05 eV/Å, so either may be a shelf and no true minimum. The saddle's mode hardly changes the reacting O–H or H–F distance, so it's mainly another motion, such as a turn, a slide or an approach to the slab.", "top_above_the_reactants_eV": {"rev-vdW-DF2": 0.29, "r²SCAN+rVV10": 0.33, "optB88-vdW": 0.28, "RPBE": 0.39, "range": "0.11 eV, 34% of their mean size (0.05 eV without RPBE)"}, "reaction_energy_eV": {"rev-vdW-DF2": 0.12, "r²SCAN+rVV10": 0.2, "optB88-vdW": 0.13, "RPBE": 0.07, "range": "0.13 eV, 100% of their mean size (0.08 eV without RPBE)", "signs": "agree"}, "rates": {"about": "By transition-state theory, at kT/h over the highest in free energy of the top and the two sides, with no tunnelling, diffusion or count of equivalent paths. Where two fragments meet, a constant is per site, and is to be multiplied by both coverages. The adsorbate's atoms vibrate harmonically on a rigid slab, with imaginary modes and those under 50 cm⁻¹ raised to that, which understates the entropy of what is loosely bound.", "°C": [200, 300, 400], "forward": {"rev-vdW-DF2_zero_point_change_to_the_top_eV": -0.03, "rev-vdW-DF2_prefactor_over_the_top_at_300_°C_per_s": "1.1e+11", "log10_rate_constant_per_s": {"rev-vdW-DF2": [8.4, 8.8, 9.1], "r²SCAN+rVV10": [8.0, 8.4, 8.8], "optB88-vdW": [8.4, 8.8, 9.1], "RPBE": [7.3, 7.9, 8.3], "range": [1.1, 0.9, 0.8], "range_without_RPBE": [0.4, 0.4, 0.3]}}, "backward": {"rev-vdW-DF2_zero_point_change_to_the_top_eV": 0.02, "rev-vdW-DF2_prefactor_over_the_top_at_300_°C_per_s": "1.3e+11", "log10_rate_constant_per_s": {"rev-vdW-DF2": [9.2, 9.5, 9.7], "r²SCAN+rVV10": [9.7, 9.9, 10.0], "optB88-vdW": [9.4, 9.6, 9.8], "RPBE": [7.6, 8.2, 8.5], "range": [2.1, 1.7, 1.5], "range_without_RPBE": [0.5, 0.4, 0.3]}}}, "in_rev-vdW-DF2": {"apart": {"H2O*": "O to 1 Ir", "F*": "F to 2 Ir", "HF*": "no bond to the slab", "OH*": "O to 2 Ir"}, "along_the_path": {"before": {"eV_against_the_top_on_the_structures_mesh": -0.12, "parting_O1–H3_Å": 1.04, "forming_H3–F4_Å": 1.45, "bonded": "O to 1 Ir; F to 1 Ir"}, "top": {"eV_against_the_top_on_the_structures_mesh": 0.0, "parting_O1–H3_Å": 1.08, "forming_H3–F4_Å": 1.33, "bonded": "O to 1 Ir; F to 1 Ir"}, "after": {"eV_against_the_top_on_the_structures_mesh": -0.22, "parting_O1–H3_Å": 1.68, "forming_H3–F4_Å": 0.96, "bonded": "O to 2 Ir"}}, "at_the_top": {"bonds_to_the_slab_Å": {"O1–Ir(s)": [2.18], "F4–Ir(s)": [2.13]}, "own_bonds_Å": {"O1–H2": 0.97, "O1–H3": 1.08}, "bader_charge_e": -0.54, "bader_charges_e": {"O1": -1.12, "H2": 0.59, "H3": 0.66, "F4": -0.66}, "work_function_eV": {"clean": 5.53, "with_it": 5.02}, "d_band_centre_of_the_bonded_atoms_when_clean_eV": -2.09, "largest_move_of_a_slab_atom_Å": 0.08, "wavenumbers_cm-1": "108i 125 137 221 339 449 473 728 1085 1367 1987 3661", "structure_Å": "O1 0.00 0.00 1.89; H2 0.00 0.49 2.73; H3 -0.60 -0.90 1.89; F4 -1.24 -1.97 1.41; Ir(s) -0.64 0.93 0.02; Ir(s) -0.93 -1.67 -0.68"}}, "run_times": ["a search for a fragment's poses with the learned potential PET-MAD (75 atoms): 208 s on 16 vCPUs (AMD EPYC).", "a search for a step's saddles with the learned potential PET-MAD (76 atoms): 1,014 s on 16 vCPUs (AMD EPYC).", "rev-vdW-DF2 search for a saddle and its ends in our DFT code, with the learned potential PET-MAD choosing the steps, 2 runs (76 atoms): 987 to 1,542 s each on 16 vCPUs (Intel Xeon).", "rev-vdW-DF2 relaxation of a slab in our DFT code (72 atoms): 37 s on 16 vCPUs (AMD EPYC).", "rev-vdW-DF2 single point on a slab in our DFT code, with a search for lower electronic states, 3 runs (72 to 76 atoms): 23 to 833 s each on 16 vCPUs (AMD EPYC, Intel Xeon).", "r²SCAN+rVV10 single point on a slab in our DFT code, with a search for lower electronic states, 2 runs (72 to 76 atoms): 120 to 191 s each on 16 vCPUs (AMD EPYC).", "optB88-vdW single point on a slab in our DFT code, with a search for lower electronic states, 2 runs (72 to 76 atoms): 48 to 165 s each on 16 vCPUs (AMD EPYC, Intel Xeon).", "RPBE single point on a slab in our DFT code, with a search for lower electronic states, 2 runs (72 to 76 atoms): 37 to 145 s each on 16 vCPUs (AMD EPYC, Intel Xeon).", "searches for saddles and their ends with a learned potential, and not DFT (76 atoms): 20 s on one shared H100.", "rev-vdW-DF2 force constants of an adsorbate by finite differences in our DFT code (76 atoms): 825 s on 16 vCPUs (Intel Xeon)."]}